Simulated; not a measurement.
{"formula": "TlTaOBr2Cl2", "space_group": "C2", "property": "refractive index and optical absorption", "method": {"name": "r²SCAN+rVV10 by independent particles, moved to HSE06's gap, without excitons, local fields, phonons or spin–orbit coupling", "program": "dft", "known_error": "In our tests on 54 crystals with direct gaps over 1.2 eV, it missed the refractive index measured below the gap by 3% on average, while Abbe numbers were about a quarter too high, and absorption near the edge was often only half the measured."}, "notes": ["Local fields would lower the index and the absorption most for light polarised perpendicular to its layers. In our tests on four layered semiconductors, that index less the one within the layers was 0.2 to 0.6 too high, so a large birefringence may be half the real one, and a small one many times too small or of the wrong sign. If p, d or f levels of Tl form a band edge, spin–orbit coupling mixes them, which can brighten a weak or forbidden transition, though not one that parity forbids, and can shrink the spread between polarisations.", "The onsets share the error of HSE06's gap. In our tests on 25 oxides of early transition metals to which it gave 2 to 4 eV, HSE06 missed the measured gap, mostly an edge of absorption, by 0.4 eV on average, and was usually too wide.", "In our tests on five halides of Tl or Pb, HSE06's gap with the coupling was 0.4 to 1.0 eV narrower than the measured one.", "Coordinates of k are in the reciprocal axes of the conventional cell.", "The remaining notes are on the crystal's structure and ground state.", "The gap of a halide in r²SCAN+rVV10 is typically 25 to 35% too narrow, by our tests."], "caution": "Some of these results are doubtful; see the notes after them.", "values": {"refractive_index_at_long_wavelengths": 2.2, "electronic_permittivity": 4.83, "refractive_index_at_589_nm": 2.34, "refractive_index_at_589_nm_by_polarisation": {"along b": 2.26, "at 33° from a": 2.27, "at 17° from c": 2.48}, "birefringence_at_long_wavelengths": 0.141, "birefringence_at_589_nm": 0.221, "abbe_number": null, "onset_of_direct_absorption_at_1_per_μm_eV": 2.82, "onset_above_band_gap_eV": 0.47, "onset_of_direct_absorption_at_10_per_μm_eV": 3.22, "direct_absorption_at_589_nm_per_μm": 0, "efficiency_of_an_ideal_solar_cell_0.5_μm_thick_by_direct_absorption_percent": 5.5}, "structure": {"cell": {"a": 12.869, "b": 3.882, "c": 7.509, "beta": 105.99}, "sites": [["Tl", "2a", 0, 0, 0], ["Ta", "2b", 0, 0.4732, 0.5], ["O", "2b", 0, -0.0013, 0.5], ["Br", "4c", 0.1461, 0.5053, 0.3312], ["Cl", "4c", 0.1356, 0.5055, 0.7909]], "relaxed_in": "r²SCAN+rVV10", "starting_structure": "a calculated one from the Open Quantum Materials Database"}, "ground_state": {"method": "r²SCAN+rVV10", "program": "dft", "energy_above_hull_meV_per_atom": 7, "magnetic_order": "none"}, "notes_on_the_results": {"notes": ["Every transition is moved up by 0.60 eV, which makes the least direct gap 2.79 eV, as in HSE06. The band gap in HSE06 is 2.35 eV, and without phonons nothing is absorbed between the two.", "The transition across r²SCAN+rVV10's least direct gap, at the zone-boundary point k = (0, 0, 0.5), is weak: its Kane energy 2|p|²/m is 0.95 eV, as a mean over polarisations. The first transition at that point whose mean Kane energy is 1 eV or more lies 0.77 eV higher.", "Some polarisation reaches 1 per μm at 2.79 eV, and at 3.22 eV all of them do, a spread of 0.42 eV. The first polarisation lies at 26° from c and the last at 33° from a, 81° apart.", "Up to 10 eV, the mean ε₂, smoothed by 0.1 eV, has peaks of 4.7 at 3.9 eV, 3.8 at 4.9 eV and 6.8 at 6.8 eV.", "The mean index rises by 0.1499 from 656 to 486 nm, for an Abbe number of 9.0, which doesn't count, since with phonons the crystal would absorb some of that light across its indirect gap.", "Sunlight (AM1.5G) offers 8.2 mA/cm² above the band gap of 2.35 eV, of which a film 500 nm thick on a mirror, with no reflection at its front, absorbs 2.9 by direct transitions. With only the radiative loss of a perfect absorber with that gap, a film's efficiency would be 5.5%. With so indirect a gap a real film also absorbs with a phonon's help, as silicon does, and could be far more efficient.", "Spin–orbit coupling, which is left out, narrows the least direct gap by 0.14 eV, and may move the onsets by as much."]}, "run_times": {"this_property": ["HSE06 single point with band energies (7 atoms, 60 k-points, bands at 2 k-points): 19 s on 16 vCPUs (Intel Xeon).", "r²SCAN+rVV10 single point with independent-particle optics (7 atoms, 108 k-points, 69 bands, k·p interpolation between the k-points): 87 s on 4 vCPUs (Intel Xeon).", "r²SCAN+rVV10 single point with independent-particle optics (7 atoms, 108 k-points, 1 k-point for the optics, 18 empty bands): 85 s on 4 vCPUs (Intel Xeon).", "Together these used 17 vCPU-minutes."]}}